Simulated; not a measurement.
{"formula": "Li4MnPdO6", "space_group": "C2", "property": "refractive index and optical absorption", "method": {"name": "r²SCAN+U by independent particles, moved to HSE06's gap, without excitons, local fields, phonons or spin–orbit coupling", "program": "dft", "known_error": "We have no test on magnets, and in our tests on 54 other crystals with direct gaps over 1.2 eV, it missed the refractive index measured below the gap by 3% on average."}, "notes": ["In a magnet one shift for all transitions is crude, and those within an ion's own shell, which colour many such crystals, are missing.", "The onsets share the error of HSE06's gap. In our tests on 44 magnetic insulators of 3d metals, HSE06 missed the measured gap, mostly an edge of absorption, by 0.7 eV on average, and was usually too wide.", "Coordinates of k are in the reciprocal axes of the conventional cell.", "The remaining notes are on the crystal's structure and ground state.", "In our tests on oxides, the gap in r²SCAN with a U missed measured ones by 0.5 eV on average, and was about as often too wide as too narrow.", "r²SCAN+U can choose the wrong magnetic order, or give one to a crystal that really has none."], "caution": "The crystal's structure or ground state is in some doubt; see the notes after the results.", "structure": {"cell": {"a": 5.013, "b": 8.674, "c": 5.043, "beta": 109.51}, "sites": [["Li", "2a", 0, 0, 0], ["Li", "2a", 0, 0.3245, 0], ["Li", "2a", 0, 0.6616, 0], ["Li", "2b", 0, 0.1622, 0.5], ["Mn", "2b", 0, 0.4953, 0.5], ["Pd", "2b", 0, 0.8289, 0.5], ["O", "4c", 0.2257, 0.6552, 0.7318], ["O", "4c", 0.2373, 0.4899, 0.2724], ["O", "4c", 0.2422, 0.3417, 0.7297]], "relaxed_in": "r²SCAN+U (U = 1.7 eV on Mn)", "starting_structure": "a calculated one from the Open Quantum Materials Database"}, "values": {"refractive_index_at_long_wavelengths": 2.32, "electronic_permittivity": 5.39, "refractive_index_at_589_nm": 2.44, "refractive_index_at_589_nm_by_polarisation": {"perpendicular to the ab plane": 2.3, "along b": 2.5, "along a": 2.52}, "birefringence_at_long_wavelengths": 0.184, "birefringence_at_589_nm": 0.22, "abbe_number": 14, "onset_of_direct_absorption_at_1_per_μm_eV": 3.71, "onset_above_band_gap_eV": 0.3, "onset_of_direct_absorption_at_10_per_μm_eV": 3.86, "direct_absorption_at_589_nm_per_μm": 0, "efficiency_of_an_ideal_solar_cell_0.5_μm_thick_by_direct_absorption_percent": 0.5}, "ground_state": {"method": "r²SCAN+U", "program": "dft", "energy_above_hull_meV_per_atom": 5, "magnetic_order": "ferromagnetic", "kind_of_order_is_decided_in_this_method": false}, "notes_on_the_results": {"notes": ["Every transition is moved up by 1.38 eV, which makes the least direct gap 3.68 eV, as in HSE06. The band gap in HSE06 is 3.41 eV, and without phonons nothing is absorbed between the two.", "The transition across r²SCAN+U's least direct gap, at a point near k = (0.12, 0.97, 0.41), is weak: its Kane energy 2|p|²/m is 0.05 eV, as a mean over polarisations. The first transition at that point whose mean Kane energy is 1 eV or more lies 1.46 eV higher.", "The polarisations' onsets lie close together: their spread, from where one reaches 1 per μm to where all do, is 0.06 eV.", "Up to 11 eV, the mean ε₂, smoothed by 0.1 eV, has peaks of 4.9 at 4.2 eV and 11 at 5.4 eV.", "The remaining notes are on the crystal's structure and ground state.", "The magnetic order is undecided, since the lowest states are too close to rank with confidence.", "The gap depends on the order: in r²SCAN+U and on the same k-points, another state, with opposed spins and no net moment, has a gap that is 0.11 eV wider."]}, "run_times": {"this_property": ["HSE06 single point with band energies (12 atoms, 4×4×4 k-mesh, bands at 6 k-points, spin-polarised): 50 s on 16 vCPUs (Intel Xeon).", "r²SCAN+U single point with independent-particle optics (12 atoms, 8×8×8 k-mesh, 80 bands, k·p interpolation between the k-points, spin-polarised): 92 s on 16 vCPUs (Intel Xeon).", "r²SCAN+U single point with independent-particle optics (12 atoms, 8×8×8 k-mesh, 1 k-point for the optics, 26 empty bands, spin-polarised): 68 s on 16 vCPUs (Intel Xeon).", "Together these used 56 vCPU-minutes."]}}